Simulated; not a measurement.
{"material": "amorphous Al₀.₇Si₀.₃O₁.₆₅ on InP", "family": "amorphous insulators on silicon, germanium and other cubic channels", "design": {"channel": "InP", "host": "Al", "guest": "Si", "share": 0.3, "nitrogen": 0}, "what": "one cell of amorphous Al₀.₇Si₀.₃O₁.₆₅", "formula": "Al32O76Si14", "method": "Quenched from the melt with the learned potential PET-MAD, which also gave the vibrations, and relaxed with its cell in r²SCAN (our DFT code). The gap with vibrations is from one snapshot, so its difference from the gap at rest is noisy. A gap is at Γ. It passes over one filled level for every 20 anions, and up to as many empty ones that are spread over fewer than ten atoms. Our DFT code is version 0.2.0, and VASP is version 6.6.1, in our patched build r10. PET-MAD gives forces in two ways, as the gradient of its energy and by a quicker direct prediction, which needn't agree with it. This cell was quenched with the gradient, and the glasses in the method's own check against measurements with the direct forces. The optical permittivity is from r²SCAN in VASP.", "check_against_measurements": {"summary": "This method failed its check, against internal photoemission from one group on 12 channels and photoemission from seven groups on silicon. Between channels, a change in the insulator's conduction edge over the channel's valence edge was 0.68 eV off (root mean square), where 0.5 was allowed and predicting no change gives 0.70. A change of insulator was 0.69 eV off for electrons, against 0.64, and 0.87 for holes, against 0.92. Without silica, both were about twice as far off as predicting no change. Against internal photoemission, the conduction edges of insulators other than silica lay 0.5 eV too low on silicon, on average, and 0.5 eV too high on germanium. Barriers for holes were 0.7 eV too high on average, and Al₂O₃'s and HfO₂'s on silicon 0.9 to 2.3 eV too high. Nine of the alloy channels weren't compared, SiGe among them. The channel's gap, which the barrier for electrons subtracts, is unchecked, as are the density, the permittivity and the bonds.", "properties": {}}, "caveats": ["By our own rule, a cell is partly crystallised if its cations' strongest Bragg peak is over half a perfect crystal's. Glassy ones have 0.15 to 0.4 of it, and some lie between.", "The hybrid's gaps of these glasses can miss those of real films by about 2 eV either way. Silica's is 9.9 eV against a measured 8.9 (Afanas'ev and Stesmans, 2000)."], "quench_ps": 13.8, "partly_crystallised": false, "density_g_cm3": 2.421, "optical_permittivity_zz": 2.33, "gap_ev": {"r2scan": 4.046, "hse06": 5.142, "dielectric_dependent_pbe0": 7.705, "dielectric_dependent_pbe0_with_vibrations": 7.585}, "cations": {"Al": {"anions_around": 4.312, "median_bond_angstrom": 1.797}, "Si": {"anions_around": 4.0, "median_bond_angstrom": 1.625}}, "largest_force_left_ev_angstrom": 0.045, "structure_from_learned_potential": {"lattice_angstrom": [[11.915, 0.0, 0.0], [0.0, 11.915, 0.0], [0.0, 0.0, 11.915]], "sites_fractional": [["O", 0.8006, 0.4748, 0.975], ["O", 0.6402, 0.3751, 0.4924], ["O", 0.3005, 0.1374, 0.9431], ["O", 0.2873, 0.0261, 0.7302], ["O", 0.9549, 0.9135, 0.8718], ["O", 0.9373, 0.4753, 0.1678], ["O", 0.3802, 0.3433, 0.8699], ["Si", 0.944, 0.0289, 0.3321], ["O", 0.5716, 0.981, 0.7025], ["O", 0.9669, 0.0509, 0.0464], ["O", 0.8507, 0.4305, 0.5266], ["O", 0.6012, 0.4147, 0.9048], ["O", 0.1281, 0.762, 0.3802], ["O", 0.0419, 0.0832, 0.4062], ["Al", 0.3065, 0.0049, 0.8735], ["O", 0.3783, 0.7657, 0.5705], ["Al", 0.6297, 0.6102, 0.365], ["Al", 0.2447, 0.8157, 0.4817], ["O", 0.0621, 0.849, 0.06], ["Si", 0.958, 0.9206, 0.0164], ["O", 0.0439, 0.7356, 0.7478], ["Si", 0.5214, 0.3855, 0.424], ["Si", 0.367, 0.6991, 0.9079], ["Al", 0.7937, 0.0766, 0.5397], ["Al", 0.2618, 0.2801, 0.9148], ["O", 0.2256, 0.3363, 0.0436], ["Al", 0.1753, 0.0923, 0.4498], ["O", 0.9985, 0.6971, 0.2143], ["O", 0.6469, 0.0612, 0.5012], ["Al", 0.2582, 0.5308, 0.2986], ["Al", 0.884, 0.4164, 0.6805], ["Al", 0.3383, 0.7802, 0.2393], ["O", 0.4515, 0.8291, 0.1637], ["O", 0.344, 0.421, 0.2643], ["Si", 0.0171, 0.561, 0.2312], ["Si", 0.517, 0.7565, 0.5613], ["Al", 0.9287, 0.0165, 0.7632], ["O", 0.5503, 0.4842, 0.3302], ["O", 0.1485, 0.2582, 0.8135], ["O", 0.1909, 0.908, 0.8951], ["Si", 0.5475, 0.9948, 0.5749], ["O", 0.1472, 0.5388, 0.211], ["Al", 0.6516, 0.0252, 0.3516], ["O", 0.6886, 0.1279, 0.2404], ["Si", 0.7175, 0.4686, 0.8674], ["O", 0.7879, 0.3059, 0.3372], ["Al", 0.5384, 0.8761, 0.8042], ["O", 0.2887, 0.7326, 0.0146], ["O", 0.6618, 0.9177, 0.2515], ["O", 0.6208, 0.8766, 0.0562], ["Al", 0.3935, 0.9897, 0.4083], ["Al", 0.5949, 0.802, 0.1864], ["O", 0.558, 0.6578, 0.4828], ["Al", 0.6466, 0.0265, 0.1258], ["Al", 0.8821, 0.5625, 0.4555], ["O", 0.5561, 0.8748, 0.5023], ["O", 0.8114, 0.2632, 0.1133], ["O", 0.4142, 0.4228, 0.4975], ["O", 0.5875, 0.6612, 0.23], ["Al", 0.0995, 0.6395, 0.4686], ["O", 0.2041, 0.9579, 0.5275], ["O", 0.1799, 0.7175, 0.5721], ["Al", 0.7354, 0.9031, 0.9678], ["Al", 0.8725, 0.1536, 0.9993], ["O", 0.3021, 0.7404, 0.7937], ["O", 0.2963, 0.1045, 0.3688], ["O", 0.4254, 0.0386, 0.5409], ["O", 0.5655, 0.7561, 0.6914], ["Al", 0.2088, 0.8538, 0.0396], ["Al", 0.0828, 0.8568, 0.8118], ["O", 0.5081, 0.0493, 0.0845], ["O", 0.3141, 0.5423, 0.6508], ["O", 0.7692, 0.604, 0.3845], ["O", 0.8271, 0.7315, 0.6871], ["O", 0.4802, 0.7789, 0.9207], ["Si", 0.767, 0.3295, 0.4721], ["O", 0.4497, 0.451, 0.0878], ["O", 0.4498, 0.9693, 0.8846], ["Al", 0.336, 0.3565, 0.1313], ["O", 0.1581, 0.1477, 0.5924], ["Si", 0.2941, 0.4635, 0.5465], ["O", 0.3597, 0.6352, 0.2619], ["O", 0.0058, 0.5505, 0.3722], ["Si", 0.1844, 0.0234, 0.6509], ["O", 0.2018, 0.8222, 0.1973], ["O", 0.7773, 0.3886, 0.7707], ["O", 0.0709, 0.9754, 0.71], ["Si", 0.7996, 0.2118, 0.2387], ["O", 0.7432, 0.0546, 0.0095], ["Al", 0.7028, 0.7212, 0.7605], ["O", 0.9963, 0.9141, 0.2773], ["O", 0.9489, 0.5386, 0.7214], ["Al", 0.4633, 0.4452, 0.9282], ["O", 0.9076, 0.1301, 0.2485], ["Al", 0.1352, 0.2821, 0.6654], ["O", 0.9684, 0.6504, 0.5447], ["O", 0.9154, 0.1377, 0.8439], ["O", 0.8454, 0.8536, 0.0453], ["O", 0.4055, 0.574, 0.8982], ["O", 0.3171, 0.9609, 0.0565], ["O", 0.2097, 0.3634, 0.5755], ["O", 0.2237, 0.5391, 0.4449], ["O", 0.9523, 0.2933, 0.9728], ["Al", 0.8812, 0.3948, 0.0589], ["Al", 0.467, 0.5345, 0.2119], ["Al", 0.2912, 0.682, 0.6648], ["Al", 0.9978, 0.2614, 0.8385], ["O", 0.8055, 0.2213, 0.5393], ["Al", 0.4181, 0.1733, 0.3025], ["O", 0.6861, 0.8484, 0.8426], ["O", 0.8265, 0.0132, 0.4051], ["Si", 0.0746, 0.8032, 0.2517], ["O", 0.6959, 0.5941, 0.8206], ["O", 0.3721, 0.21, 0.1682], ["O", 0.3378, 0.8582, 0.3716], ["Si", 0.9451, 0.6676, 0.6854], ["Al", 0.4642, 0.9012, 0.0249], ["O", 0.4987, 0.0472, 0.3243], ["O", 0.5003, 0.269, 0.3655], ["Al", 0.3727, 0.1019, 0.0663], ["O", 0.9903, 0.3115, 0.6947], ["O", 0.8437, 0.0086, 0.6519]]}, "structure_after_r2scan": {"lattice_angstrom": [[11.843, -0.056, 0.012], [-0.056, 11.87, -0.301], [0.012, -0.301, 12.071]], "sites_fractional": [["O", 0.794, 0.4698, 0.9794], ["O", 0.6385, 0.3848, 0.4895], ["O", 0.3022, 0.1337, 0.9446], ["O", 0.2913, 0.0232, 0.724], ["O", 0.9515, 0.9153, 0.8647], ["O", 0.9318, 0.477, 0.169], ["O", 0.3742, 0.3388, 0.8695], ["Si", 0.9457, 0.0348, 0.3336], ["O", 0.5666, 0.9764, 0.7034], ["O", 0.9692, 0.0513, 0.0429], ["O", 0.8513, 0.4343, 0.53], ["O", 0.5957, 0.4165, 0.8984], ["O", 0.1303, 0.7618, 0.3822], ["O", 0.0418, 0.0928, 0.4106], ["Al", 0.3116, 0.0061, 0.8633], ["O", 0.3823, 0.7662, 0.5685], ["Al", 0.6311, 0.6103, 0.3628], ["Al", 0.2516, 0.8173, 0.4817], ["O", 0.0628, 0.8444, 0.0364], ["Si", 0.9585, 0.9198, 0.0079], ["O", 0.0502, 0.7356, 0.7495], ["Si", 0.5203, 0.3907, 0.4199], ["Si", 0.3694, 0.6983, 0.9045], ["Al", 0.7932, 0.0816, 0.5397], ["Al", 0.2586, 0.2744, 0.9177], ["O", 0.2235, 0.3315, 0.047], ["Al", 0.1761, 0.0952, 0.4544], ["O", 0.9945, 0.6999, 0.2171], ["O", 0.6464, 0.0575, 0.5038], ["Al", 0.2552, 0.5325, 0.2984], ["Al", 0.8845, 0.4155, 0.6813], ["Al", 0.3344, 0.7807, 0.2342], ["O", 0.4513, 0.8252, 0.1616], ["O", 0.3434, 0.4238, 0.2629], ["Si", 0.0132, 0.5641, 0.2329], ["Si", 0.5215, 0.7504, 0.5628], ["Al", 0.9267, 0.0138, 0.7588], ["O", 0.55, 0.4836, 0.3255], ["O", 0.1458, 0.2564, 0.8152], ["O", 0.1978, 0.9133, 0.8921], ["Si", 0.5504, 0.9867, 0.5758], ["O", 0.1441, 0.5415, 0.2125], ["Al", 0.6541, 0.0289, 0.3525], ["O", 0.6914, 0.1287, 0.2434], ["Si", 0.7155, 0.4689, 0.8694], ["O", 0.7927, 0.3087, 0.3408], ["Al", 0.5387, 0.8739, 0.8038], ["O", 0.2889, 0.7357, 0.0089], ["O", 0.6629, 0.9181, 0.2522], ["O", 0.6218, 0.875, 0.0585], ["Al", 0.3935, 0.9928, 0.405], ["Al", 0.595, 0.8007, 0.1854], ["O", 0.5573, 0.6471, 0.4836], ["Al", 0.6472, 0.0257, 0.1287], ["Al", 0.8816, 0.5626, 0.4587], ["O", 0.5693, 0.8636, 0.5074], ["O", 0.8139, 0.2612, 0.1179], ["O", 0.4098, 0.4262, 0.4916], ["O", 0.5869, 0.6615, 0.2319], ["Al", 0.0994, 0.6426, 0.4699], ["O", 0.2026, 0.9597, 0.524], ["O", 0.1825, 0.7248, 0.5705], ["Al", 0.7344, 0.9018, 0.9687], ["Al", 0.8734, 0.1515, 0.9992], ["O", 0.3129, 0.7425, 0.791], ["O", 0.2974, 0.1072, 0.3731], ["O", 0.4283, 0.0269, 0.5394], ["O", 0.5668, 0.7482, 0.6925], ["Al", 0.2088, 0.8568, 0.035], ["Al", 0.0847, 0.8614, 0.8138], ["O", 0.509, 0.0492, 0.0873], ["O", 0.307, 0.546, 0.647], ["O", 0.7704, 0.6032, 0.3871], ["O", 0.8286, 0.7265, 0.6914], ["O", 0.4846, 0.7768, 0.9206], ["Si", 0.7645, 0.3339, 0.4734], ["O", 0.4474, 0.4499, 0.0865], ["O", 0.4501, 0.9661, 0.8885], ["Al", 0.3356, 0.3537, 0.1319], ["O", 0.1596, 0.1479, 0.5987], ["Si", 0.2884, 0.4635, 0.5422], ["O", 0.3562, 0.6374, 0.2613], ["O", 0.0028, 0.556, 0.3715], ["Si", 0.1843, 0.0233, 0.6498], ["O", 0.1954, 0.8217, 0.195], ["O", 0.777, 0.3904, 0.7702], ["O", 0.0727, 0.9749, 0.7109], ["Si", 0.8037, 0.2125, 0.2407], ["O", 0.7437, 0.0531, 0.0133], ["Al", 0.7031, 0.7174, 0.7636], ["O", 0.9995, 0.9169, 0.2804], ["O", 0.9529, 0.5381, 0.7235], ["Al", 0.4578, 0.4435, 0.9284], ["O", 0.912, 0.1311, 0.2489], ["Al", 0.1365, 0.2851, 0.67], ["O", 0.9717, 0.6476, 0.5504], ["O", 0.9118, 0.1354, 0.8439], ["O", 0.8465, 0.8523, 0.0385], ["O", 0.4015, 0.5708, 0.8971], ["O", 0.3171, 0.9602, 0.0676], ["O", 0.2055, 0.3617, 0.5734], ["O", 0.2185, 0.5366, 0.4436], ["O", 0.95, 0.2936, 0.9736], ["Al", 0.8757, 0.3931, 0.0608], ["Al", 0.4652, 0.535, 0.2125], ["Al", 0.2921, 0.6875, 0.6613], ["Al", 0.9936, 0.2606, 0.8386], ["O", 0.7968, 0.2275, 0.5406], ["Al", 0.4176, 0.1722, 0.3002], ["O", 0.686, 0.85, 0.8416], ["O", 0.8256, 0.0213, 0.4024], ["Si", 0.0753, 0.8026, 0.2613], ["O", 0.7005, 0.5966, 0.8303], ["O", 0.3697, 0.2094, 0.1701], ["O", 0.339, 0.8582, 0.3689], ["Si", 0.9489, 0.6659, 0.6893], ["Al", 0.4632, 0.8985, 0.0275], ["O", 0.4998, 0.0488, 0.3245], ["O", 0.5017, 0.2703, 0.3623], ["Al", 0.3723, 0.0994, 0.0665], ["O", 0.9896, 0.3105, 0.6985], ["O", 0.8484, 0.0124, 0.6438]]}, "run_times": ["r²SCAN and HSE06 on the channel's crystal in our DFT code (8 atoms): 28 s on 16 vCPUs (AMD EPYC).", "melt and quench of the insulator on the channel with PET-MAD, 10 runs (267 atoms): 795 to 1,652 s each on 16 vCPUs (AMD EPYC, Intel Xeon).", "r²SCAN relaxation of the stack in our DFT code, 10 runs (267 atoms): 190 to 432 s each on 16 vCPUs (AMD EPYC, Intel Xeon).", "melt, quench and vibrations of the glass with PET-MAD, on its energy's gradient, 6 runs (122 atoms): 3,114 to 6,176 s each on 4 vCPUs (AMD EPYC, Intel Xeon).", "r²SCAN relaxation of the glass in our DFT code, 6 runs (122 atoms): 150 to 490 s each on 16 vCPUs (AMD EPYC, Intel Xeon).", "levels of the glass in our DFT code, once with HSE06 and twice with dielectric-dependent PBE0, 6 runs (122 atoms): 171 to 415 s each on 16 vCPUs (AMD EPYC, Intel Xeon)."]}